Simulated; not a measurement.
{"formula": "Hf6VZn5", "space_group": "Cmmm", "property": "magnetic ground state among collinear orders", "method": {"name": "r²SCAN", "program": "dft", "known_error": "On metals of V to Ni other than oxides and halides in our tests, it told rightly whether a magnet has a net moment or is an antiferromagnet in 82 of 96, made strong magnets' net moments 14% too large on average, and gave moments to 13 of 22 that have no magnetic order. Its competing phases and elements may have used any of our builds. Put on one zero, their energies agreed within 0.13 meV per atom in nine of ten, but about one magnetic run in fifty ended in another state."}, "notes": ["The moments are spins alone, and a site's is that within a sphere whose radius is about 0.4 of its atom's shortest bond.", "A label such as Hf1 counts that element's sites, in the structure's order.", "The values with spin–orbit coupling rest on a further run, with no atom moved and the spins started along c. All the others leave it out.", "Plain r²SCAN's moments in the antiferromagnetic metals that we tested were about right where the measured ones are large, but 1 to 2 μB too high where those are about 2 μB or less. Plain r²SCAN also gives moments, small or large, to many metals that have no magnetic order."], "caution": "Some of these results are doubtful; see the notes after them.", "structure": {"cell": {"a": 4.662, "b": 14.012, "c": 6.559}, "sites": [["Hf", "4k", 0, 0, 0.25], ["Hf", "8n", 0, 0.3326, 0.2477], ["V", "2b", 0.5, 0, 0], ["Zn", "2c", 0.5, 0, 0.5], ["Zn", "4i", 0, 0.1617, 0], ["Zn", "4j", 0, 0.1674, 0.5]], "relaxed_in": "r²SCAN", "starting_structure": "a calculated one from the Alexandria database"}, "values": {"magnetic_order": "antiferromagnetic", "kind_of_order_is_decided_in_this_method": true, "net_moment_μB_per_formula_unit": 0.0, "site_moments_μB": {"Hf1": [0.07, -0.07], "Hf2": [0.08, -0.08], "V": [1.94, -1.94]}, "with_spin_orbit": {"sizes_of_spin_moments_μB": {"V": 1.95}}, "without_it_on_the_same_k_points": {"sizes_of_spin_moments_μB": {"V": 1.95}}, "list_of_orders": [{"order": "the ground state's order (spins opposed in none of the V–V pairs at 4.65 Å, all at 6.58 Å and none at 7.37 Å)", "energy_meV_per_magnetic_atom": -0.8}, {"order": "parallel spins", "energy_meV_per_magnetic_atom": 0}, {"order": "spins opposed in none of the V–V pairs at 4.65 Å, none at 6.58 Å and all at 7.37 Å", "energy_meV_per_magnetic_atom": 5.9}, {"order": "spins opposed in none of the V–V pairs at 4.65 Å, all at 6.58 Å and all at 7.37 Å", "energy_meV_per_magnetic_atom": 12.3}, {"order": "spins opposed in all of the V–V pairs at 4.65 Å, none at 6.58 Å and half at 7.37 Å", "energy_meV_per_magnetic_atom": 90}]}, "ground_state": {"method": "r²SCAN", "program": "dft", "energy_above_hull_meV_per_atom": 15}, "notes_on_the_results": {"notes": ["By their coarse meshes of k-points, the list's energies can be several meV off.", "Spins are parallel out to 4.66 Å, and opposed in all of the V–V pairs at 6.56 Å and in none at 7.38 Å. The spins form alternating (001) layers, 6.6 Å apart.", "This is the lowest state found from eight collinear starts. The list's distances and energies, per V, are from rougher runs with fewer k-points, on the structure relaxed from parallel spins. With the two compared states relaxed and with the full k-points, this state lies 6.2 meV per V below parallel spins. The list leaves out further states, from +12.6 up."]}}